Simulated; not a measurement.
{"series": "Al0.83Sc0.17N with 6 X on cation sites, in a cell of 48 formula units, stress-free", "what_changes": "the element X", "about": "These values are gathered from the members' own records, and the series may have further members that aren't given here. A pair of members is compared in the methods that have both. The methods disagree on it if two put it in opposite orders, each by more than any stated margin, and it's otherwise too close to tell if one is within that margin. Signs are counted likewise. A percentage is null where the mean size is within the margin. Agreement between methods doesn't show that they're right.", "quantities": [{"quantity": "the rock salt phase's energy over the wurtzite phase's, in meV per formula unit", "methods_and_checks": ["DFT, from structures that the learned potential PET-MAD proposed. Each semilocal functional has its own relaxations, and any other method is a single point on those of r²SCAN+rVV10. Rock salt's cations are always quasi-random. The nearest checks against measurements follow, for r²SCAN+rVV10. The dopant's share past which rock salt is lower than wurtzite, against where it first appears in films: 33% off on 4 values (mark 25%). This missed our marks. It's 49% against 35 to 40% in AlScN, 37% against 58% in ZnMgO, and 19% against 30% in AlCrN."], "members": [{"member": "Y", "r²SCAN+rVV10": 225.4, "r²SCAN": 267.4, "PBEsol": 142.3, "LDA": 127.8, "HSE06": 230.2}, {"member": "La", "note": "No value, as the rock salt phase distorted past our own limit of 0.40 Å rms."}, {"member": "Lu", "r²SCAN+rVV10": 194.5, "r²SCAN": 240.0, "PBEsol": 114.4, "LDA": 96.6, "HSE06": 206.9}, {"member": "Gd", "r²SCAN+rVV10": 261.7, "r²SCAN": 302.7, "PBEsol": 178.7, "LDA": 165.4, "HSE06": 269.5}, {"member": "In", "r²SCAN+rVV10": 296.8, "r²SCAN": 342.8, "PBEsol": 222.8, "LDA": 209.5, "HSE06": 310.8}], "agreement": {"margin": 2.0, "all methods": {"on_each_member's_sign": {"agree": 4, "disagree": 0}, "on_each_pair's_order": {"agree": 6, "disagree": 0}}, "r²SCAN against r²SCAN+rVV10": {"on_each_member's_sign": {"agree": 4, "disagree": 0}, "on_each_pair's_order": {"agree": 6, "disagree": 0}, "mean_difference": 43.6, "mean_absolute_difference_as_percent_of_the_mean_size": 17.8, "mean_absolute_difference_in_changes_between_members_as_percent_of_their_mean_size": 5.4}, "PBEsol against r²SCAN+rVV10": {"on_each_member's_sign": {"agree": 4, "disagree": 0}, "on_each_pair's_order": {"agree": 6, "disagree": 0}, "mean_difference": -80.0, "mean_absolute_difference_as_percent_of_the_mean_size": 32.7, "mean_absolute_difference_in_changes_between_members_as_percent_of_their_mean_size": 8.8}, "LDA against r²SCAN+rVV10": {"on_each_member's_sign": {"agree": 4, "disagree": 0}, "on_each_pair's_order": {"agree": 6, "disagree": 0}, "mean_difference": -94.8, "mean_absolute_difference_as_percent_of_the_mean_size": 38.7, "mean_absolute_difference_in_changes_between_members_as_percent_of_their_mean_size": 9.6}, "HSE06 against r²SCAN+rVV10": {"on_each_member's_sign": {"agree": 4, "disagree": 0}, "on_each_pair's_order": {"agree": 6, "disagree": 0}, "mean_difference": 9.75, "mean_absolute_difference_as_percent_of_the_mean_size": 4.0, "mean_absolute_difference_in_changes_between_members_as_percent_of_their_mean_size": 9.4}}}, {"quantity": "the wurtzite phase's gap, in eV", "methods_and_checks": ["DFT, from structures that the learned potential PET-MAD proposed. Each semilocal functional has its own relaxations, and any other method is a single point on those of r²SCAN+rVV10. The gap counts a defect's level. The nearest checks against measurements follow. The HSE06 gap, against AlScN, AlBN, AlYN and ZnMgO films: 12% off on 13 values (mark 10%); the changes are 39% off; 7 of 8 go the right way. This missed our marks."], "members": [{"member": "Y", "r²SCAN+rVV10": 3.68, "r²SCAN": 3.7, "PBEsol": 3.17, "LDA": 3.23, "HSE06": 4.47}, {"member": "La", "r²SCAN+rVV10": 2.65, "r²SCAN": 2.68, "PBEsol": 2.21, "LDA": 2.25, "HSE06": 3.46}, {"member": "Lu", "r²SCAN+rVV10": 3.88, "r²SCAN": 3.91, "PBEsol": 3.36, "LDA": 3.39, "HSE06": 4.7}, {"member": "Gd", "r²SCAN+rVV10": 3.52, "r²SCAN": 3.55, "PBEsol": 3.03, "LDA": 3.11, "HSE06": 4.29}, {"member": "In", "r²SCAN+rVV10": 3.47, "r²SCAN": 3.48, "PBEsol": 2.93, "LDA": 3.12, "HSE06": 4.23}], "agreement": {"margin": 0.03, "all methods": {"on_each_member's_sign": {"agree": 5, "disagree": 0}, "on_each_pair's_order": {"agree": 9, "disagree": 0, "too_close_to_tell": 1}}, "r²SCAN against r²SCAN+rVV10": {"on_each_member's_sign": {"agree": 5, "disagree": 0}, "on_each_pair's_order": {"agree": 10, "disagree": 0}, "mean_difference": 0.024, "mean_absolute_difference_as_percent_of_the_mean_size": 0.7, "mean_absolute_difference_in_changes_between_members_as_percent_of_their_mean_size": 1.9}, "PBEsol against r²SCAN+rVV10": {"on_each_member's_sign": {"agree": 5, "disagree": 0}, "on_each_pair's_order": {"agree": 10, "disagree": 0}, "mean_difference": -0.5, "mean_absolute_difference_as_percent_of_the_mean_size": 14.5, "mean_absolute_difference_in_changes_between_members_as_percent_of_their_mean_size": 8.6}, "LDA against r²SCAN+rVV10": {"on_each_member's_sign": {"agree": 5, "disagree": 0}, "on_each_pair's_order": {"agree": 9, "disagree": 0, "too_close_to_tell": 1}, "mean_difference": -0.42, "mean_absolute_difference_as_percent_of_the_mean_size": 12.2, "mean_absolute_difference_in_changes_between_members_as_percent_of_their_mean_size": 12.4}, "HSE06 against r²SCAN+rVV10": {"on_each_member's_sign": {"agree": 5, "disagree": 0}, "on_each_pair's_order": {"agree": 10, "disagree": 0}, "mean_difference": 0.79, "mean_absolute_difference_as_percent_of_the_mean_size": 23.0, "mean_absolute_difference_in_changes_between_members_as_percent_of_their_mean_size": 6.0}}}, {"quantity": "the barrier to uniform reversal by the layered hexagonal structure, in meV per formula unit", "methods_and_checks": ["DFT, from structures that the learned potential PET-MAD proposed. Each semilocal functional has its own relaxations, and any other method is a single point on those of r²SCAN+rVV10. A barrier is its top over the starting state, so it leaves out the larger climb from any lower structure on the way. Barriers have no measured values. The nearest checks against measurements follow, for r²SCAN+rVV10. The steepest slope of a uniform reversal's energy against its polarisation, in stress-free cells, against alloy films' coercive fields: 4.0 times as large on 9 values (mark 50%). This missed our marks. In clamped AlScN it's 6 times. Films switch by nuclei and moving walls. That slope's relative changes, against those of coercive fields: the changes are 39% off; 12 of 14 go the right way. This met our marks."], "members": [{"member": "Y", "r²SCAN+rVV10": 143.2, "r²SCAN": 152.6, "PBEsol": 104.7, "LDA": 101.1, "HSE06": 139.0}, {"member": "La", "r²SCAN+rVV10": 197.2, "r²SCAN": 205.2, "PBEsol": 152.7, "LDA": 150.1, "HSE06": 194.3}, {"member": "Lu", "r²SCAN+rVV10": 125.4, "r²SCAN": 135.3, "PBEsol": 91.1, "LDA": 85.8, "HSE06": 125.8}, {"member": "Gd", "r²SCAN+rVV10": 163.7, "r²SCAN": 173.1, "PBEsol": 122.9, "LDA": 119.5, "HSE06": 160.9}, {"member": "In", "r²SCAN+rVV10": 194.2, "r²SCAN": 204.6, "PBEsol": 160.9, "LDA": 158.2, "HSE06": 195.2}], "agreement": {"margin": 2.0, "all methods": {"on_each_member's_sign": {"agree": 5, "disagree": 0}, "on_each_pair's_order": {"agree": 9, "disagree": 1}}, "r²SCAN against r²SCAN+rVV10": {"on_each_member's_sign": {"agree": 5, "disagree": 0}, "on_each_pair's_order": {"agree": 9, "disagree": 0, "too_close_to_tell": 1}, "mean_difference": 9.42, "mean_absolute_difference_as_percent_of_the_mean_size": 5.7, "mean_absolute_difference_in_changes_between_members_as_percent_of_their_mean_size": 2.7}, "PBEsol against r²SCAN+rVV10": {"on_each_member's_sign": {"agree": 5, "disagree": 0}, "on_each_pair's_order": {"agree": 9, "disagree": 1}, "mean_difference": -38.3, "mean_absolute_difference_as_percent_of_the_mean_size": 23.2, "mean_absolute_difference_in_changes_between_members_as_percent_of_their_mean_size": 14.9}, "LDA against r²SCAN+rVV10": {"on_each_member's_sign": {"agree": 5, "disagree": 0}, "on_each_pair's_order": {"agree": 9, "disagree": 1}, "mean_difference": -41.8, "mean_absolute_difference_as_percent_of_the_mean_size": 25.4, "mean_absolute_difference_in_changes_between_members_as_percent_of_their_mean_size": 13.8}, "HSE06 against r²SCAN+rVV10": {"on_each_member's_sign": {"agree": 5, "disagree": 0}, "on_each_pair's_order": {"agree": 9, "disagree": 0, "too_close_to_tell": 1}, "mean_difference": -1.7, "mean_absolute_difference_as_percent_of_the_mean_size": 1.4, "mean_absolute_difference_in_changes_between_members_as_percent_of_their_mean_size": 7.0}}}, {"quantity": "the barrier on the lowest free path found, in meV per formula unit", "methods_and_checks": ["DFT, from structures that the learned potential PET-MAD proposed. Each semilocal functional has its own relaxations, and any other method is a single point on those of r²SCAN+rVV10. A barrier is its top over the starting state, so it leaves out the larger climb from any lower structure on the way. On a free path the rows of atoms needn't reverse in step, so its barrier depends on the cell's size. The main method is r²SCAN+rVV10. The other methods have only the saddle that is highest in the main one. Barriers have no measured values. The nearest checks against measurements follow, for r²SCAN+rVV10. The steepest slope of a uniform reversal's energy against its polarisation, in stress-free cells, against alloy films' coercive fields: 4.0 times as large on 9 values (mark 50%). This missed our marks. In clamped AlScN it's 6 times. Films switch by nuclei and moving walls. That slope's relative changes, against those of coercive fields: the changes are 39% off; 12 of 14 go the right way. This met our marks."], "members": [{"member": "Y", "r²SCAN+rVV10": 44.5, "r²SCAN": 42.6, "PBEsol": 42.2, "LDA": 43.8, "HSE06": 41.8}, {"member": "La", "r²SCAN+rVV10": 24.2, "r²SCAN": 21.2, "PBEsol": 24.7, "LDA": 26.7, "HSE06": 20.3}, {"member": "Lu", "r²SCAN+rVV10": 58.0, "r²SCAN": 54.9, "PBEsol": 56.3, "LDA": 59.0, "HSE06": 52.2}, {"member": "Gd", "r²SCAN+rVV10": 43.2, "r²SCAN": 38.4, "PBEsol": 45.1, "LDA": 48.2, "HSE06": 36.9}, {"member": "In", "r²SCAN+rVV10": 76.0, "r²SCAN": 72.6, "PBEsol": 73.6, "LDA": 76.9, "HSE06": 71.7}], "agreement": {"margin": 2.0, "all methods": {"on_each_member's_sign": {"agree": 5, "disagree": 0}, "on_each_pair's_order": {"agree": 9, "disagree": 1}}, "r²SCAN against r²SCAN+rVV10": {"on_each_member's_sign": {"agree": 5, "disagree": 0}, "on_each_pair's_order": {"agree": 9, "disagree": 0, "too_close_to_tell": 1}, "mean_difference": -3.24, "mean_absolute_difference_as_percent_of_the_mean_size": 6.6, "mean_absolute_difference_in_changes_between_members_as_percent_of_their_mean_size": 5.2}, "PBEsol against r²SCAN+rVV10": {"on_each_member's_sign": {"agree": 5, "disagree": 0}, "on_each_pair's_order": {"agree": 9, "disagree": 0, "too_close_to_tell": 1}, "mean_difference": -0.8, "mean_absolute_difference_as_percent_of_the_mean_size": 3.6, "mean_absolute_difference_in_changes_between_members_as_percent_of_their_mean_size": 9.6}, "LDA against r²SCAN+rVV10": {"on_each_member's_sign": {"agree": 5, "disagree": 0}, "on_each_pair's_order": {"agree": 9, "disagree": 0, "too_close_to_tell": 1}, "mean_difference": 1.74, "mean_absolute_difference_as_percent_of_the_mean_size": 4.1, "mean_absolute_difference_in_changes_between_members_as_percent_of_their_mean_size": 11.0}, "HSE06 against r²SCAN+rVV10": {"on_each_member's_sign": {"agree": 5, "disagree": 0}, "on_each_pair's_order": {"agree": 9, "disagree": 0, "too_close_to_tell": 1}, "mean_difference": -4.6, "mean_absolute_difference_as_percent_of_the_mean_size": 9.4, "mean_absolute_difference_in_changes_between_members_as_percent_of_their_mean_size": 7.7}}}, {"quantity": "the polarisation that reverses by the layered hexagonal structure, in μC/cm²", "methods_and_checks": ["DFT, from structures that the learned potential PET-MAD proposed. Each semilocal functional has its own relaxations, and any other method is a single point on those of r²SCAN+rVV10. The nearest checks against measurements follow, for r²SCAN+rVV10. The polarisation, against the remanent one of AlScN, AlBN, AlYN, AlGdN, GaScN and ZnMgO films: 7% off on 15 values (mark 10%); the changes are 37% off; 6 of 6 go the right way. This met our marks."], "members": [{"member": "Y", "r²SCAN+rVV10": 110.5, "r²SCAN": 110.9, "PBEsol": 109.1, "LDA": 110.1}, {"member": "La", "r²SCAN+rVV10": 112.5, "r²SCAN": 112.3, "PBEsol": 111.1, "LDA": 112.7}, {"member": "Lu", "r²SCAN+rVV10": 112.0, "r²SCAN": 112.4, "PBEsol": 110.6, "LDA": 111.6}, {"member": "Gd", "r²SCAN+rVV10": 111.6, "r²SCAN": 111.8, "PBEsol": 110.4, "LDA": 111.5}, {"member": "In", "r²SCAN+rVV10": 121.5, "r²SCAN": 121.3, "PBEsol": 121.0, "LDA": 122.8}], "agreement": {"margin": 0.3, "all methods": {"on_each_member's_sign": {"agree": 5, "disagree": 0}, "on_each_pair's_order": {"agree": 8, "disagree": 0, "too_close_to_tell": 2}}, "r²SCAN against r²SCAN+rVV10": {"on_each_member's_sign": {"agree": 5, "disagree": 0}, "on_each_pair's_order": {"agree": 9, "disagree": 0, "too_close_to_tell": 1}, "mean_difference": 0.12, "mean_absolute_difference_as_percent_of_the_mean_size": 0.2, "mean_absolute_difference_in_changes_between_members_as_percent_of_their_mean_size": 7.9}, "PBEsol against r²SCAN+rVV10": {"on_each_member's_sign": {"agree": 5, "disagree": 0}, "on_each_pair's_order": {"agree": 9, "disagree": 0, "too_close_to_tell": 1}, "mean_difference": -1.18, "mean_absolute_difference_as_percent_of_the_mean_size": 1.0, "mean_absolute_difference_in_changes_between_members_as_percent_of_their_mean_size": 8.7}, "LDA against r²SCAN+rVV10": {"on_each_member's_sign": {"agree": 5, "disagree": 0}, "on_each_pair's_order": {"agree": 9, "disagree": 0, "too_close_to_tell": 1}, "mean_difference": 0.12, "mean_absolute_difference_as_percent_of_the_mean_size": 0.4, "mean_absolute_difference_in_changes_between_members_as_percent_of_their_mean_size": 17.5}}}]}